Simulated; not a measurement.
{"formula": "TaMoO4", "space_group": "Cmmm", "property": "magnetic ground state among collinear orders", "method": {"name": "r²SCAN+U (U = 2.7 eV on Mo)", "program": "dft", "known_error": "On oxides and halides with a U in our tests, it told rightly whether a magnet has a net moment or is an antiferromagnet in 158 of 184, missed measured ordered moments by 0.3 μB on average, and gave an order to 10 of 11 that really have none. Its competing phases and elements may have used one too. Put on one zero, their energies agreed within 0.13 meV per atom in nine of ten, but about one magnetic run in fifty ended in another state."}, "notes": ["The moments are spins alone, and a site's is that within a sphere whose radius is about 0.4 of its atom's shortest bond. That holds only a third to three quarters of a 4d or 5d ion's spin.", "The values with spin–orbit coupling rest on a further run, with no atom moved and the spins started along c. All the others leave it out.", "The gap in r²SCAN+U may be too narrow, but a U on Mo or W can also open a gap in a crystal that is really a metal."], "caution": "Some of these results are doubtful; see the notes after them.", "values": {"magnetic_order": "antiferromagnetic", "kind_of_order_is_decided_in_this_method": true, "net_moment_μB_per_formula_unit": 0.0, "site_moments_μB": {"Mo": [1.72, -1.72]}, "with_spin_orbit": {"sizes_of_spin_moments_μB": {"Mo": 1.72}}, "without_it_on_the_same_k_points": {"sizes_of_spin_moments_μB": {"Mo": 1.72}}, "list_of_orders": [{"order": "the ground state's order (spins opposed in all of the Mo–Mo pairs at 3.16 Å, none at 4.78 Å and none at 6.69 Å)", "energy_meV_per_magnetic_atom": -59}, {"order": "spins opposed in all of the Mo–Mo pairs at 3.16 Å, 1/4 at 4.78 Å and half at 6.69 Å", "energy_meV_per_magnetic_atom": -59}, {"order": "spins opposed in all of the Mo–Mo pairs at 3.16 Å, half at 4.78 Å and all at 6.69 Å", "energy_meV_per_magnetic_atom": -58}, {"order": "spins opposed in all of the Mo–Mo pairs at 3.16 Å, half at 4.78 Å and none at 6.69 Å", "energy_meV_per_magnetic_atom": -58}, {"order": "parallel spins", "energy_meV_per_magnetic_atom": 0}]}, "structure": {"cell": {"a": 6.749, "b": 6.831, "c": 3.122}, "sites": [["Ta", "2a", 0, 0, 0], ["Mo", "2c", 0.5, 0, 0.5], ["O", "4g", 0.2895, 0, 0], ["O", "4j", 0, 0.1863, 0.5]], "relaxed_in": "r²SCAN+U (U = 2.7 eV on Mo)", "starting_structure": "a calculated one from the Alexandria database"}, "ground_state": {"method": "r²SCAN+U", "program": "dft", "energy_above_hull_meV_per_atom": 30}, "notes_on_the_results": {"notes": ["By their coarse meshes of k-points, the list's energies can be several meV off.", "The crystal lies 30 meV per atom above another structure of this formula, one from our own calculations in space group P-42_1m.", "Spins are opposed in all of the Mo–Mo pairs at 3.12 Å. The spins form alternating (001) layers, 3.1 Å apart.", "This is the lowest state found from 12 collinear starts. The list's distances and energies, per Mo, are from rougher runs with fewer k-points, on the structure relaxed from parallel spins. With the two compared states relaxed and with the full k-points, this state lies 72 meV per Mo below parallel spins. The list leaves out further states, from −57 up.", "A U works against bonds between atoms of Mo or W, and favours moments in their place: in our tests with r²SCAN, it removed the pairs of MoO₂'s measured structure, and took the real La₂Mo₂O₇ from 9 to 67 meV per atom above the hull. Here such atoms have moments and lie near enough to bond, so those moments, the structure and any gap may be false, and the crystal may seem more stable than it is."]}}